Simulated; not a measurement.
{"material": "amorphous SiO₂/largely crystalline HfO₂ with an oxide layer of 75% Nb and 25% Ge", "family": "dipole layers between amorphous silica and largely crystalline hafnia", "design": {"dopant": "Ge", "codopant": "Nb", "share": 75}, "added_cations_1e14_per_cm2": {"Ge": 1.81, "Nb": 5.44}, "method": "Learned potentials made this structure. NEP89 quenched the two films, and PET-MAD relaxed them, and then, with every mass set to 25 u, melted the middle of the stack at 5000 K, held it at 3200 K for 4.5 ps, cooled it to 1400 K in 9 ps and then to 100 K, and relaxed it. r²SCAN at 500 eV (PAW, Γ point, dipole correction) then relaxed it for up to 12 steps, towards 0.12 eV/Å. Atoms tagged 0 stayed where the potentials put them, and those tagged 2 moved as one body. The undoped stacks' and crystalline oxides' values were calculated beforehand in the DFT code, with the same PAW files. A threshold shift is the vacuum step of a blank, which is the same stack with a layer of HfO₂, less this stack's.", "check_against_measurements": "This method missed its check: for six elements, differences between mean shifts were 0.32 V off, where 0.25 was allowed and predicting no change gives 0.44. That supports a large change's direction, and not its size. The other quantities are unchecked. No measured shift was compared for Ge. No measured shift was compared for Nb.", "limits": "There is no silicon channel, gate metal or fixed charge, and the layer was put at the interface by hand. The potentials have no explicit long-range electrostatics. PET-MAD's energies favour large dipoles more than r²SCAN's do, so it probably exaggerates differences between layers. The slab's free faces can set its gap. The melt's height is fixed by an assumed volume for each oxide, which the added thickness mostly repeats.", "note": "This is one small glass. Its step scatters from glass to glass by 0.6 to 1.2 V, depending on the layer, so only the mean of many is a prediction. A state's shares are as the DFT code divides it among the atoms, and another division would give other shares.", "zero_of_the_shifts": "The blank only adds HfO₂ to HfO₂, which should shift nothing, yet its vacuum step lies 0.26 ± 0.05 V from that of the stack with no layer, for an unknown cause. So the zero of these shifts is unsure by about that much, and those from the blank were mostly more negative than the measured ones. This layer's mean shift is negative from the blank and positive from the stack with no layer, so the calculation doesn't show which way it moves a threshold.", "threshold_shift_of_all_cells_V": {"mean": -0.16, "standard_error": 0.061, "cells": 126, "mean_from_the_stack_with_no_layer": 0.1}, "r2SCAN": {"vacuum_step_hafnia_less_silica_eV": -0.675, "slab_gap_eV": 2.538, "highest_filled_state_shares": {"O": 0.93, "Si": 0.0, "Hf": 0.06, "Nb": 0.0, "Ge": 0.0}, "lowest_empty_state_shares": {"O": 0.31, "Si": 0.01, "Hf": 0.01, "Nb": 0.67, "Ge": 0.0}, "threshold_shift_V": -1.182, "largest_force_left_eV_per_angstrom": 0.276, "dopants": {"Ge": {"effective_coordination_number": 3.95, "oxygen_bond_angstrom": 1.747, "share_of_its_oxygens_on_Si": 0.12, "share_of_its_oxygens_on_Hf": 0.5}, "Nb": {"effective_coordination_number": 4.6, "oxygen_bond_angstrom": 1.911, "share_of_its_oxygens_on_Si": 0.25, "share_of_its_oxygens_on_Hf": 0.38}}, "Si_O_Si_bridges": 44, "oxygens_on_one_Si": 8, "O_O_bonds": 0}, "structure_from_the_learned_potentials": {"cell_angstrom": [10.5, 10.5, 30.0], "elements": "O O Si O Si O O O O O Si Si O O O O O O O Si O O Si O O O O O Si O O O O Si O Si O Si O O Si O O O Si O O O Si O Si Si Si Si Si O O O O O O O O O Si Si Si Si O Si O Si Hf O O O Hf Hf O O O O O O Hf Hf O O O O O O O O O O O O O O O Hf Hf O O Hf Hf O O Hf Hf O O O Hf O O Hf Hf Hf O Hf O O O O O Hf O O Hf Hf O Hf O O O O Hf Hf O O Hf Hf Nb O Ge O Ge O O O Nb O Nb Nb O O O O O O O O O Nb Nb O O O O", "tags": "000100110111100000111011001101010000010101100100101111111100111110000000112212212121222121111221222222112111122221221122112121122211211112121112111111111111111111111111111", "positions_angstrom": [[3.497, 2.172, 6.418], [4.709, 10.22, 8.745], [0.591, 2.062, 8.78], [7.557, 2.628, 9.736], [2.102, 1.363, 6.428], [1.678, 7.81, 5.32], [7.978, 7.732, 10.027], [4.839, 5.28, 12.758], [9.574, 1.588, 8.436], [7.29, 5.325, 10.803], [6.744, 4.037, 9.923], [10.486, 7.112, 12.158], [9.633, 3.211, 12.213], [1.025, 2.388, 5.762], [9.637, 4.157, 6.511], [4.038, 8.484, 5.972], [7.383, 0.137, 8.387], [5.687, 0.768, 6.578], [5.379, 7.469, 10.624], [4.253, 4.588, 11.413], [10.172, 6.386, 10.703], [10.448, 8.305, 9.053], [4.526, 0.99, 9.775], [5.396, 3.658, 10.753], [1.365, 6.654, 7.7], [8.922, 6.267, 8.131], [8.706, 0.228, 10.471], [2.452, 7.887, 9.96], [2.509, 8.99, 6.078], [7.719, 9.852, 12.696], [2.26, 10.498, 5.553], [3.128, 1.458, 10.487], [4.19, 7.248, 8.349], [8.236, 1.189, 9.255], [9.948, 6.637, 5.785], [6.011, 10.142, 7.719], [7.526, 5.428, 6.091], [3.926, 7.149, 9.9], [5.747, 3.474, 6.492], [7.356, 4.594, 13.546], [4.978, 2.168, 7.032], [9.835, 8.584, 11.972], [9.796, 2.474, 18.667], [4.911, 2.234, 8.675], [9.001, 5.64, 6.639], [7.122, 7.184, 12.532], [5.216, 6.1, 6.453], [1.629, 1.094, 7.976], [0.124, 1.942, 11.936], [0.963, 3.523, 8.14], [6.903, 6.93, 10.925], [9.385, 7.126, 9.44], [4.624, 0.049, 12.596], [2.897, 2.132, 11.984], [9.059, 10.003, 11.867], [3.648, 5.644, 10.378], [3.01, 3.718, 11.849], [0.568, 2.05, 10.388], [6.573, 4.87, 8.545], [2.074, 9.091, 7.631], [5.567, 10.24, 13.849], [5.318, 0.384, 11.112], [10.01, 0.605, 12.554], [3.953, 1.476, 12.986], [7.149, 10.321, 14.128], [6.244, 4.941, 6.938], [4.938, 7.596, 6.98], [1.471, 7.997, 8.626], [6.199, 8.6, 7.253], [1.042, 6.544, 6.101], [1.518, 5.007, 5.818], [0.704, 3.779, 6.537], [9.95, 9.164, 20.501], [7.781, 7.513, 17.64], [6.319, 6.587, 22.865], [9.819, 4.064, 22.675], [8.157, 6.553, 19.362], [8.068, 5.472, 23.157], [8.064, 9.351, 24.611], [8.068, 0.07, 21.005], [6.318, 4.062, 22.673], [7.984, 5.184, 21.016], [2.818, 6.586, 22.866], [3.366, 10.166, 18.62], [4.568, 5.472, 23.157], [1.067, 0.224, 23.143], [8.071, 6.912, 24.677], [4.288, 4.182, 16.507], [9.817, 1.343, 22.857], [6.267, 2.362, 18.931], [3.172, 7.494, 19.996], [5.929, 7.385, 19.821], [4.663, 5.21, 20.827], [4.566, 9.352, 24.615], [4.568, 6.911, 24.68], [1.127, 5.16, 21.063], [6.315, 9.315, 22.661], [4.566, 4.098, 24.626], [9.818, 6.589, 22.855], [4.566, 1.656, 24.672], [9.818, 9.318, 22.659], [6.319, 8.061, 24.247], [6.396, 3.757, 20.51], [4.546, 10.312, 20.964], [2.818, 9.312, 22.661], [1.692, 9.433, 17.218], [9.85, 3.835, 20.505], [4.601, 2.618, 20.817], [1.283, 0.956, 17.168], [1.067, 5.472, 23.156], [9.818, 8.06, 24.242], [1.069, 4.098, 24.628], [1.067, 1.655, 24.674], [7.603, 9.37, 15.31], [2.818, 8.061, 24.248], [2.817, 1.339, 22.855], [8.148, 8.026, 20.793], [4.647, 1.107, 19.32], [9.818, 2.805, 24.255], [6.317, 2.805, 24.253], [9.155, 10.073, 18.803], [8.622, 9.178, 17.035], [8.066, 4.098, 24.629], [2.791, 5.147, 19.043], [2.816, 4.062, 22.672], [1.014, 7.914, 21.151], [9.881, 7.566, 19.169], [4.566, 0.223, 23.141], [1.063, 6.911, 24.677], [6.317, 1.339, 22.859], [8.05, 1.239, 19.16], [2.893, 3.764, 20.525], [8.067, 1.656, 24.675], [2.564, 9.38, 20.496], [1.013, 0.074, 21.07], [6.631, 4.968, 18.767], [9.862, 5.207, 19.128], [1.066, 9.351, 24.614], [1.124, 6.653, 19.588], [8.067, 0.226, 23.142], [1.855, 7.05, 17.532], [2.746, 6.271, 15.131], [6.498, 9.165, 20.593], [2.818, 2.805, 24.251], [2.893, 7.979, 13.913], [6.475, 6.03, 15.586], [8.067, 2.2, 15.794], [6.965, 3.426, 16.355], [4.458, 6.453, 19.498], [1.485, 4.013, 16.994], [9.842, 6.061, 13.276], [1.495, 2.002, 12.746], [2.732, 5.53, 16.851], [8.225, 0.995, 17.003], [9.101, 4.338, 13.602], [6.034, 6.289, 13.781], [10.447, 9.006, 16.438], [3.061, 2.408, 18.781], [6.35, 10.369, 18.991], [4.556, 6.316, 17.703], [1.131, 2.807, 20.191], [8.136, 2.685, 20.649], [1.142, 9.104, 19.046], [4.78, 7.582, 14.109], [1.492, 7.329, 12.739], [5.923, 4.853, 16.973], [1.179, 2.494, 18.133], [9.364, 3.302, 15.158], [7.556, 1.4, 14.337], [2.512, 9.047, 15.283], [3.523, 9.33, 12.608]]}, "structure_after_r2SCAN": {"cell_angstrom": [10.5, 10.5, 30.0], "elements": "O O Si O Si O O O O O Si Si O O O O O O O Si O O Si O O O O O Si O O O O Si O Si O Si O O Si O O O Si O O O Si O Si Si Si Si Si O O O O O O O O O Si Si Si Si O Si O Si Hf O O O Hf Hf O O O O O O Hf Hf O O O O O O O O O O O O O O O Hf Hf O O Hf Hf O O Hf Hf O O O Hf O O Hf Hf Hf O Hf O O O O O Hf O O Hf Hf O Hf O O O O Hf Hf O O Hf Hf Nb O Ge O Ge O O O Nb O Nb Nb O O O O O O O O O Nb Nb O O O O", "tags": "000100110111100000111011001101010000010101100100101111111100111110000000112212212121222121111221222222112111122221221122112121122211211112121112111111111111111111111111111", "positions_angstrom": [[3.497, 2.172, 6.418], [4.709, 10.22, 8.745], [0.591, 2.062, 8.78], [7.557, 2.638, 9.739], [2.102, 1.363, 6.428], [1.678, 7.81, 5.32], [7.979, 7.738, 10.025], [4.827, 5.275, 12.812], [9.574, 1.588, 8.436], [7.292, 5.35, 10.801], [6.743, 4.054, 9.938], [10.522, 7.203, 12.137], [9.69, 3.283, 12.222], [1.025, 2.388, 5.762], [9.637, 4.157, 6.511], [4.038, 8.484, 5.972], [7.383, 0.137, 8.387], [5.687, 0.768, 6.578], [5.394, 7.523, 10.611], [4.249, 4.628, 11.444], [10.188, 6.415, 10.711], [10.448, 8.305, 9.053], [4.536, 1.003, 9.77], [5.386, 3.698, 10.757], [1.365, 6.654, 7.7], [8.922, 6.267, 8.131], [8.732, 0.234, 10.445], [2.461, 7.919, 9.945], [2.509, 8.99, 6.078], [7.701, 9.933, 12.656], [2.26, 10.498, 5.553], [3.138, 1.455, 10.482], [4.19, 7.248, 8.349], [8.236, 1.189, 9.255], [9.948, 6.637, 5.785], [6.011, 10.142, 7.719], [7.526, 5.428, 6.091], [3.94, 7.193, 9.907], [5.747, 3.474, 6.492], [7.397, 4.754, 13.53], [4.978, 2.168, 7.032], [9.812, 8.637, 11.934], [9.465, 3.228, 18.471], [4.911, 2.234, 8.675], [9.001, 5.64, 6.639], [7.1, 7.223, 12.549], [5.216, 6.1, 6.453], [1.629, 1.094, 7.976], [0.142, 1.99, 11.944], [0.963, 3.523, 8.14], [6.904, 6.959, 10.952], [9.382, 7.131, 9.446], [4.671, 0.184, 12.572], [2.907, 2.18, 11.958], [9.06, 10.055, 11.863], [3.672, 5.701, 10.412], [2.965, 3.765, 11.782], [0.581, 2.062, 10.387], [6.573, 4.87, 8.545], [2.074, 9.091, 7.631], [5.584, 10.371, 13.844], [5.386, 0.485, 11.088], [10.006, 0.657, 12.549], [4.036, 1.634, 12.944], [7.172, 10.518, 14.061], [6.244, 4.941, 6.938], [4.938, 7.596, 6.98], [1.471, 7.997, 8.626], [6.199, 8.6, 7.253], [1.042, 6.544, 6.101], [1.518, 5.007, 5.818], [0.704, 3.779, 6.537], [9.738, 9.841, 20.395], [7.381, 8.256, 17.593], [6.052, 7.296, 22.74], [9.552, 4.773, 22.551], [7.88, 7.284, 19.22], [7.802, 6.181, 23.033], [7.798, 10.06, 24.486], [7.804, 0.796, 20.883], [6.052, 4.772, 22.549], [7.719, 5.896, 20.917], [2.552, 7.295, 22.742], [3.166, 10.85, 18.49], [4.301, 6.182, 23.032], [0.8, 0.933, 23.018], [7.805, 7.621, 24.553], [3.988, 4.468, 16.614], [9.551, 2.052, 22.732], [5.882, 3.244, 18.579], [2.931, 8.1, 19.81], [5.696, 8.136, 19.732], [4.368, 5.89, 20.645], [4.299, 10.061, 24.49], [4.302, 7.62, 24.556], [0.832, 5.845, 20.946], [6.049, 10.024, 22.537], [4.3, 4.807, 24.502], [9.552, 7.298, 22.731], [4.3, 2.365, 24.547], [9.552, 10.027, 22.535], [6.052, 8.77, 24.123], [6.118, 4.492, 20.409], [4.29, 10.999, 20.833], [2.552, 10.022, 22.536], [1.598, 10.06, 17.046], [9.552, 4.576, 20.394], [4.353, 3.312, 20.679], [1.024, 1.561, 17.094], [0.8, 6.181, 23.031], [9.552, 8.769, 24.118], [0.802, 4.807, 24.503], [0.801, 2.364, 24.549], [7.708, 9.706, 15.287], [2.552, 8.77, 24.123], [2.551, 2.048, 22.731], [7.924, 8.758, 20.649], [4.36, 1.834, 19.187], [9.552, 3.514, 24.13], [6.051, 3.514, 24.129], [9.075, 10.889, 18.765], [8.599, 9.726, 17.093], [7.8, 4.807, 24.505], [2.249, 5.668, 18.889], [2.55, 4.771, 22.547], [0.733, 8.548, 20.97], [9.579, 8.365, 18.839], [4.3, 0.932, 23.017], [0.797, 7.62, 24.553], [6.051, 2.048, 22.734], [7.819, 1.925, 19.008], [2.529, 4.422, 20.422], [7.801, 2.365, 24.551], [2.352, 10.009, 20.357], [0.805, 0.71, 20.914], [6.472, 5.659, 18.689], [9.592, 5.973, 19.023], [0.8, 10.06, 24.489], [0.83, 7.336, 19.347], [7.801, 0.935, 23.017], [1.653, 7.58, 17.342], [2.673, 6.615, 15.056], [6.268, 9.924, 20.493], [2.551, 3.514, 24.127], [2.851, 8.236, 13.886], [6.244, 6.13, 15.639], [7.869, 2.49, 15.601], [6.643, 3.623, 16.045], [4.31, 7.162, 19.366], [1.195, 4.541, 16.788], [9.916, 6.191, 13.296], [1.526, 1.999, 12.743], [2.51, 5.986, 16.834], [7.969, 1.399, 16.912], [9.134, 4.486, 13.56], [5.956, 6.382, 13.823], [10.377, 9.613, 16.315], [2.703, 3.029, 18.753], [6.11, 11.19, 18.918], [4.312, 6.651, 17.677], [0.756, 3.456, 20.102], [7.809, 3.389, 20.459], [1.026, 9.633, 18.859], [4.726, 7.721, 13.973], [1.527, 7.507, 12.656], [5.692, 4.894, 17.061], [0.859, 3.116, 18.016], [9.286, 3.521, 15.167], [7.535, 1.628, 14.128], [2.487, 9.396, 15.203], [3.53, 9.526, 12.526]]}, "run_times": ["melt and quench of 2 cells with the learned potential PET-MAD, 64 runs (171 atoms): 3,231 to 6,951 s each on 4 vCPUs (AMD EPYC).", "r²SCAN relaxation, 127 runs (171 atoms): 97 to 907 s each on 16 vCPUs (AMD EPYC, Intel Xeon).", "HSE06 single point, 4 runs (171 atoms): 388 to 1,281 s each on 16 vCPUs (AMD EPYC, Intel Xeon)."]}